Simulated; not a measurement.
{"formula": "BaP3NO11", "space_group": "P2_1/c", "property": "refractive index and optical absorption", "method": {"name": "r²SCAN by independent particles, moved to HSE06's gap, without excitons, local fields, phonons or spin–orbit coupling", "program": "dft", "known_error": "In our tests on 54 crystals with direct gaps over 1.2 eV, it missed the refractive index measured below the gap by 3% on average, while Abbe numbers were about a quarter too high, and absorption near the edge was often only half the measured."}, "notes": ["Local fields, which are strong in a molecule or a molecular ion, would lower the index most along its bonds, and can halve the birefringence.", "Coordinates of k are in the reciprocal axes of the conventional cell.", "The remaining notes are on the crystal's structure and ground state.", "The gap in r²SCAN is typically 20 to 30% too narrow, by our tests."], "caution": "The crystal's structure or ground state is in some doubt; see the notes after the results.", "structure": {"cell": {"a": 7.173, "b": 12.666, "c": 12.541, "beta": 113.88}, "sites": [["Ba", "4e", 0.1312, 0.0568, 0.369], ["P", "4e", 0.1534, 0.6722, 0.6643], ["P", "4e", 0.0838, 0.6395, 0.4247], ["P", "4e", 0.3082, 0.6723, 0.0575], ["N", "4e", 0.3015, 0.2727, 0.603], ["O", "4e", 0.0338, 0.2366, 0.8654], ["O", "4e", 0.1514, 0.1531, 0.1483], ["O", "4e", 0.1237, 0.5984, 0.5503], ["O", "4e", 0.168, 0.5826, 0.0498], ["O", "4e", 0.2365, 0.6031, 0.7672], ["O", "4e", 0.1567, 0.5687, 0.3569], ["O", "4e", 0.2693, 0.1826, 0.6079], ["O", "4e", 0.1841, 0.7478, 0.9455], ["O", "4e", 0.3351, 0.7506, 0.1635], ["O", "4e", 0.4134, 0.1724, 0.0838], ["O", "4e", 0.4896, 0.1476, 0.4408]], "relaxed_in": "r²SCAN", "starting_structure": "a calculated one from the Materials Project"}, "values": {"refractive_index_at_long_wavelengths": 1.56, "electronic_permittivity": 2.43, "refractive_index_at_589_nm": 1.58, "refractive_index_at_589_nm_by_polarisation": {"at 37° from c": 1.49, "along b": 1.6, "at 13° from a": 1.64}, "birefringence_at_long_wavelengths": 0.134, "birefringence_at_589_nm": 0.149, "abbe_number": 45, "onset_of_direct_absorption_at_1_per_μm_eV": 5.01, "onset_above_band_gap_eV": 0.01, "onset_of_direct_absorption_at_10_per_μm_eV": 5.34, "direct_absorption_at_589_nm_per_μm": 0, "efficiency_of_an_ideal_solar_cell_0.5_μm_thick_by_direct_absorption_percent": 0.0}, "ground_state": {"method": "r²SCAN", "program": "dft", "energy_above_hull_meV_per_atom": 41, "magnetic_order": "none"}, "notes_on_the_results": {"notes": ["Every transition is moved up by 1.38 eV, which makes the least direct gap 5.01 eV, as in HSE06. That is also its band gap, to within 0.02 eV.", "The transition across r²SCAN's least direct gap, at a point near k = (0.13, 0, −0.47), is weak: its Kane energy 2|p|²/m is 0.03 eV, as a mean over polarisations. Several states lie at each end, and the Kane energy is summed over those at one end. The first transition at that point whose mean Kane energy is 1 eV or more lies 0.91 eV higher.", "The polarisations' onsets lie close together: their spread, from where one reaches 1 per μm to where all do, is 0.01 eV.", "Up to 12 eV, the mean ε₂, smoothed by 0.1 eV, has peaks of 2.1 at 6.1 eV, 2.4 at 8.0 eV and 2.5 at 11.1 eV.", "The onsets share the error of HSE06's gap. In our tests on crystals other than halides to which it gave 4 to 6 eV, HSE06 missed 14 measured band gaps by 0.4 eV on average, nearly always too narrow, and 28 edges of absorption by as much, either way.", "The remaining notes are on the crystal's structure and ground state.", "The crystal's relaxation moved far from the starting structure."]}, "run_times": {"this_property": ["HSE06 single point with band energies (64 atoms, 6 k-points, bands at 7 k-points): 60 s on 32 vCPUs (Intel Xeon).", "r²SCAN single point with independent-particle optics (64 atoms, 20 k-points, 423 bands, k·p interpolation between the k-points): 2.5 min on 16 vCPUs (Intel Xeon).", "r²SCAN single point with independent-particle optics (64 atoms, 20 k-points, 1 k-point for the optics, 137 empty bands): 2.2 min on 16 vCPUs (Intel Xeon).", "Together these used 1.8 vCPU-hours."]}}